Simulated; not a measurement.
{"formula": "NaPrO2", "space_group": "I4_1/amd", "property": "point defect", "of": {"defect": "Pr vacancy"}, "method": {"name": "r²SCAN supercell at one k-point, searched from several starting structures in PBEsol, corrected for its size, and set against HSE06's band edges", "program": "VASP 6.6.1, with our DFT code for the band edges and the permittivity, and pydefect 0.10.1 for the correction", "known_error": "This sort of defect wasn't checked systematically, but donors' levels deeper than 0.1 eV were 0.4 eV from measured ones on average, and anion vacancies' 0.6 eV, and localised holes were up to 0.8 eV too deep; formation energies were 0.5 eV off for Schottky and Frenkel pairs, nearly all in halides, and a like calculation of neutral oxygen vacancies was 0.8 eV off."}, "notes": ["Charges from +3 to −3 were calculated, in a supercell of 64 atoms whose images lie 9.6 Å apart. There, at one mean-value k-point, away from Γ, VASP relaxed 39 defect structures with PBEsol, and then, with r²SCAN, the best at each charge that the defect held. A relaxation stops, often at its first step in the second functional, once it is predicted to gain under 4 meV more in the first or 8 meV in the second, and that gain is counted. One that runs out of steps may have up to 50 meV left. The size correction (after Kumagai and Oba) uses a static permittivity of 14 to 27 by axis.", "Aligned by the mean electrostatic potential, HSE06's valence-band top lies 0.74 eV below r²SCAN's, and its conduction-band bottom 0.11 eV above r²SCAN's, whose gap is 3.89 eV with the supercell's settings. The 4f electrons of Pr are held in the core, so any band edge, level or trapping that they would bring is left out. Unless it is said below, a deep level stays put while those edges move, so its depth changes by that edge's shift.", "The competing phases have Pr only as trivalent, so a real phase with another valence could raise the defect's least cost.", "At a charge of −1 or above, the vacancy's holes can bond the anions around it in many ways. So further starting structures brought those anions together, or moved one towards the empty site. The most promising new structures, if any, were also relaxed in r²SCAN, and count where it finds them clearly lower. A still lower one isn't ruled out. A real Pr ion may take a hole itself, and turn tetravalent, so a state or level that has holes on other atoms may not be real.", "The remaining notes are on the crystal's structure and ground state.", "Pr is calculated as trivalent, with its 4f electrons held in the core, so their moment and levels are left out. Its PAW file is pslibrary's, regenerated with an added f projector that was set by agreement with VASP.", "Pr's filled 4f level can really lie above the anions' bands, and narrow the gap greatly.", "The gap in r²SCAN is usually too narrow, unless a real 4f level lies inside it."], "caution": "Some of these results are doubtful; see the notes after them.", "values": {"host_band_gap_eV": 4.74, "stable_charges": null, "transition_levels": [{"charges": "0/-1", "above_valence_band_eV": null, "below_conduction_band_eV": null}, {"charges": "-1/-2", "above_valence_band_eV": null, "below_conduction_band_eV": null}, {"charges": "-2/-3", "above_valence_band_eV": 1.98, "below_conduction_band_eV": 2.76, "kind": "hole localised at the defect"}], "formation_energy_with_fermi_level_at_valence_band_top_eV": {"+1": 4.29, "0": null, "-1": 5.66, "-2": 6.87, "-3": 8.85}, "formation_energy_with_fermi_level_in_mid_gap_eV": 1.74, "growth_for_these_energies": {"favours_the_defect": "most", "chemical_potentials_from_elements_at_0_K_eV": {"Pr": -7.58}, "in_equilibrium_with": ["O₂ gas at 1000 K and 1 bar", "solid Na₂O from the Materials Project"]}, "opposite_growth": {"chemical_potentials_from_elements_at_0_K_eV": {"Pr": -1.71}, "in_equilibrium_with": ["elemental Na", "solid Pr₂O₃ from the Materials Project"], "adds_to_formation_energy_eV": 5.87}, "unpaired_electrons_outside_4f_shells": {"-1": 0, "-2": 1, "-3": 0}, "capture_of_a_carrier": {"charge_before": -2, "captures": "electron", "zero_phonon_line_eV": 2.76, "relaxation_energy_eV": 0.98, "mean_phonon_energy_meV": 46, "huang_rhys_factor": 21.4, "classical_barrier_to_nonradiative_capture_eV": 0.81, "emission_peak_if_radiative_eV": 1.78, "emission_width_at_300_K_eV": 0.59}}, "structure": {"origin_choice": 2, "cell": {"a": 4.784, "c": 11.135}, "sites": [["Na", "4a", 0, 0.75, 0.125], ["Pr", "4b", 0, 0.25, 0.375], ["O", "8e", 0, 0.25, 0.156]], "relaxed_in": "r²SCAN", "starting_structure": "a calculated one from the Materials Project"}, "ground_state": {"method": "r²SCAN", "program": "our DFT code", "energy_above_hull_meV_per_atom": 0, "magnetic_order_without_4f_moments": "none"}, "notes_on_the_results": {"notes": ["The level (0/−1) isn't settled: at a charge of 0, its hole might trap itself in so polar a crystal, and no distortion that would trap it was calculated. Whatever that state's energy, the charges +1 and −1 cross 0.69 eV above the valence-band top and 4.05 eV below the conduction-band bottom, so the acceptor level is at least that deep. The level (−1/−2) isn't settled, since if the localised hole comes out too deep, it comes out too near the valence band. The crossing (−1/−3) doesn't depend on that, and lies 1.59 eV above the valence-band top. At the level (−2/−3) the hole is localised on and around one O (one with 2 Na and 2 Pr neighbours). Its energy is taken from the orbital that it empties, in the distorted cell with that orbital filled, since r²SCAN would spread it out, and moves with the valence-band top from r²SCAN to HSE06.", "At a charge of −3, its 6 nearest O (at first 2.42 Å away) move by 0.1 to 0.6 Å outwards. At a charge of −1, one Na atom nearby moves 3.1 Å, into the empty site, and then has 5 O at 2.24 to 2.65 Å, and two O have formed a bond of 1.52 Å. At a charge of +1, one O atom nearby moves 2.0 Å towards the site, and then has 2 O at 1.48 Å. At a charge of −2 the defect has the localised hole. 44% of its orbital is on one O, with 42% on another O and 8% on one Pr, up to 4.5 Å away. The first O's 2 bonds to Na, of 2.29 Å, lengthen by 0.06 Å, and its 2 bonds to Pr, of 2.30 Å, change by between −0.06 and +0.24 Å.", "At a charge of −2 the defect can capture an electron from the conduction-band bottom, which frees 2.76 eV. The atoms then move, by 2.5 amu^½ Å in mass-weighted distance, and give 0.98 eV to phonons, so the emission peaks at 1.78 eV. Of that relaxation, 0.43 eV is the correction for the cell's size, mostly for the ions' polarisation beyond it. The motion and its forces are only those within the cell. By the forces that set off that motion, the phonons' mean energy is 46 meV, and so the Huang–Rhys factor is 21. That makes the band 0.50 eV wide at half its height in the cold, and 0.59 eV at 300 K. The two states' parabolas cross 0.81 eV up, which is the classical barrier to capture without light. Any error in HSE06's gap passes into these energies. Stiff modes rule the phonons' mean energy, so the Huang–Rhys factor is a lower bound. In our tests in GaN, this method's emission peaks were 0.15 to 0.9 eV too low.", "These further numbers aren't settled. A state at a charge of 0 isn't counted, since this method can't put a further, loosely held hole on the same footing as the trapped first one. If it is counted, then by r²SCAN's own states, at +3, +2, +1, 0, −1, −2 and −3, without the trapped one, (+1/0) lies 0.40 eV above the valence-band top, and (0/−1) lies 0.97 eV above the valence-band top.", "With the Fermi level at the conduction-band bottom, Na on Pr's site and a distant vacancy of Na together cost 1.5 eV less, so there this vacancy may turn into such a pair. By this method a hole also traps itself in the perfect crystal, by 0.35 eV, so no more than the rest of its depth binds it to the defect. Whether a charge more positive than 0 is stable isn't known, since that turns on an energy that this method can't give.", "These numbers aren't settled, and are only for information. The charges that came out stable are +1, −1, −2 and −3. With the Fermi level at the valence-band top, the formation energy came out at 4.44 eV at a charge of +2 and 5.58 eV or less at 0. A bound isn't a run's energy, but that of the next charge with a weakly bound carrier added. Counted from the valence-band top, the runs put the level (+1/−1) at 0.69 eV and the level (−1/−2) at 1.21 eV.", "O₂ is taken as no richer than at 1000 K and 1 bar, and all else is at 0 K. With the Fermi level less than 1.79 eV below the conduction-band bottom its energy is below zero, so it would form until it had pushed the Fermi level back.", "The size correction reaches 1.7 eV, so the energy at a charge of −3 is less sure. At a charge of −1 it has in effect become Na on Pr's site beside a vacancy of Na. No barrier to that change was calculated, so a plain vacancy may persist, with other levels. Only the nearest neighbours are listed, so longer bonds may be left out. HSE06 often makes so wide a gap too narrow, by a few tenths of an eV or, in the widest, by over 2 eV, so levels may lie further from one edge or both than is given, and one just inside the true gap may be missed. The edges' error also passes into the formation energies of charged states, and of those with a shallow or localised carrier.", "The remaining notes are on the crystal's structure and ground state.", "Learned potentials relaxed some other structures of this formula and put them higher, and DFT didn't calculate them, so one may still be lower."]}, "run_times": {"this_property": ["Our DFT code, r²SCAN single point (8 atoms, 75 k-points): 6 s on 4 vCPUs (Intel Xeon).", "Our DFT code, HSE06 single point with band energies (8 atoms, 75 k-points, bands at 2 k-points): 24 s on 16 vCPUs (AMD EPYC).", "Our DFT code, r²SCAN single point with band energies (8 atoms, 147 k-points, bands at 4 k-points): 8 s on 4 vCPUs (Intel Xeon).", "Our DFT code, r²SCAN DFPT Γ-point phonons, permittivity and Born charges with their ground state (8 atoms, 75 k-points, 144-point k-mesh for the field's response in a reduced basis, 384-point k-mesh for the sum of the electric susceptibility): 3.3 min on 4 vCPUs (AMD EPYC).", "pydefect, finite-size charge corrections, 47 runs: 1 to 5 s each on 4 vCPUs, summing to 87 s.", "Its runs, timed or not, include those on the perfect crystal, and any on an element, but not those behind its hull of competing phases."]}}